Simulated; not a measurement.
{"formula": "Rb2NaAcCl6", "space_group": "P2_1/c", "property": "relaxed structure and formation energy", "method": {"name": "r²SCAN+rVV10", "program": "dft", "known_error": "On compounds with a large volume per atom in our tests, it missed measured formation enthalpies by 0.06 eV per atom and volumes by 1.7% on average."}, "notes": ["A learned potential took the relaxation's first steps, and DFT finished it. No distortion of lower symmetry was looked for, except any that an order of spins or orbitals brings, so the crystal may be unstable against one.", "The values with spin–orbit coupling rest on a further run, with no atom moved. All the others leave it out.", "The hull is built from a list of measured and predicted phases of these elements, in the same method. Most of those were relaxed by a learned potential and then loosely by DFT, which in a few left the potential's cell as it was.", "A label such as Cl1 counts that element's sites, in the structure's order.", "The formation energy is relative to bcc Rb, bcc Na, fcc Ac and Cl₂ molecules.", "Actinium has no stable isotope, so this crystal is radioactive.", "The gap of a halide in r²SCAN+rVV10 is typically 25 to 35% too narrow, by our tests."], "structure": {"cell": {"a": 7.47, "b": 7.884, "c": 12.966, "beta": 123.8}, "sites": [["Rb", "4e", 0.2223, 0.0719, 0.7475], ["Na", "2a", 0, 0, 0], ["Ac", "2d", 0.5, 0, 0.5], ["Cl", "4e", 0.139, 0.2009, 0.4498], ["Cl", "4e", 0.2511, 0.6969, 0.4495], ["Cl", "4e", 0.3442, 0.0277, 0.2432]], "relaxed_in": "r²SCAN+rVV10", "before_relaxation": {"source": "a calculated one from the Alexandria database", "space_group": "P2_1/c", "cell": {"a": 7.724, "b": 8.022, "c": 13.309, "beta": 124.21}, "sites": [["Rb", "4e", 0.2246, 0.0619, 0.7463], ["Na", "2a", 0, 0, 0], ["Ac", "2d", 0.5, 0, 0.5], ["Cl", "4e", 0.1532, 0.2046, 0.4505], ["Cl", "4e", 0.2446, 0.7076, 0.4473], ["Cl", "4e", 0.3476, 0.0322, 0.2477]]}}, "values": {"formation_energy_eV_per_atom": -2.494, "energy_above_hull_meV_per_atom": 61, "cohesive_energy_eV_per_atom": 3.94, "band_gap_eV": 6.03, "gap_is_direct": false, "least_direct_gap_eV": 6.08, "density_g_per_cm3": 3.32, "volume_Å3_per_atom": 31.73, "magnetic_order": "none", "formation_energy_with_spin_orbit_eV_per_atom": -2.493, "band_gap_with_spin_orbit_eV": 6.01, "least_direct_gap_with_spin_orbit_eV": 6.03, "dimensions_of_bonding": 3, "is_polar": false, "nearest_neighbours_Å": {"Na–Cl": 2.75, "Ac–Cl": 2.86, "Rb–Cl": 3.27}, "neighbours": {"Rb": "8 Cl at 3.27 to 3.83 Å [1 more Cl at 4.37 Å]", "Na": "6 Cl (2 at 2.75, 2 at 2.78 and 2 at 2.80 Å) [NaCl₆ octahedron]", "Ac": "6 Cl (2 at 2.86 and 4 at 2.87 Å) [AcCl₆ octahedron]", "Cl1": "1 Na at 2.80 Å, 1 Ac at 2.87 Å and 3 Rb (1 at 3.28, 1 at 3.51 and 1 at 3.69 Å)", "Cl2": "1 Na at 2.78 Å, 1 Ac at 2.87 Å and 3 Rb (1 at 3.28, 1 at 3.51 and 1 at 3.83 Å)", "Cl3": "1 Na at 2.75 Å, 1 Ac at 2.86 Å and 2 Rb at 3.27 and 3.29 Å"}, "lowest_mixture_of_other_formulas": [{"formula": "Rb2AcCl5", "space_group": "Pnma", "share_of_atoms": 0.8, "formation_energy_eV_per_atom": -2.657, "structure_is_by_analogy": true}, {"formula": "NaCl", "space_group": "Fm-3m", "share_of_atoms": 0.2, "formation_energy_eV_per_atom": -2.147, "structure_is_from": "the Materials Project"}], "energy_above_that_mixture_meV_per_atom": 61}, "notes_on_the_results": {"notes": ["Through its 6 Cl, Na shares corners with 6 Ac. Through its 6 Cl, Ac shares corners with 6 Na. That count leaves out Rb.", "Another structure of this formula, one built by analogy with a form of Rb₂NaYCl₆, in space group Fm-3m, lies 48 meV per atom above the crystal.", "No moments survive from a start with parallel spins.", "The band gap is indirect, from a point near k = (0.49, 0.29, 0) to Γ. The least direct gap lies at Γ. Here k is in the reciprocal axes of the conventional cell."]}, "run_times": {"relaxation_and_ground_state": ["The learned potential PET-MAD, first guess at the structure, which DFT may not use (20 atoms): 20 s on 4 vCPUs (Intel Xeon).", "r²SCAN+rVV10 single point, 2 runs (20 atoms): 23 s (72 k-points) and 50 s (18 k-points, spin-polarised) on 16 vCPUs (Intel Xeon).", "r²SCAN+rVV10 single point (20 atoms, 12 k-points): 30 s on 4 vCPUs (AMD EPYC).", "r²SCAN+rVV10 relaxation (20 atoms, 18 k-points, 5 steps): 46 s on 16 vCPUs (Intel Xeon).", "r²SCAN+rVV10 single point with band energies, 2 runs (20 atoms, 18 k-points): 37 s (bands at 39 k-points) and 41 s (bands at 69 k-points) on 16 vCPUs (Intel Xeon).", "r²SCAN+rVV10+SOC single point with band energies (20 atoms, 12 k-points, bands at 14 k-points): 2.2 min on 16 vCPUs (Intel Xeon).", "Together these used 92 vCPU-minutes."]}}